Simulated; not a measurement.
{"material": "amorphous Al₇₂B₂₈ oxynitride with 36% N", "nominal_atomic_percent": {"Al": 31.7, "B": 12.33, "N": 20.15, "O": 35.82}, "how_its_cells_were_made": "The learned potential PET-MAD-S 1.6 cooled 6 melts of about 100 atoms (starting temperature 3200 to 3900 K) at 89 to 110 K/ps, with its pressure corrected to DFT's, to 45% of their starting temperature, and then to 300 K in a few ps. VASP, in r²SCAN+rVV10 without spin, then relaxed each glass's atoms and volume at 0 K. Springs kept the hot anions from pairing. So fast a quench leaves more disorder than a real glass has, and the composition may really crystallise or unmix.", "caution": "Some of these results are doubtful; see the notes after them.", "cell": "Number 2 of 6. One cell's values scatter about the glass's.", "atoms_in_the_cell": {"Al": 32, "B": 13, "N": 21, "O": 36}, "structure": {"method": "A learned potential's quench, last relaxed in r²SCAN+rVV10 by our DFT code.", "cubic_cell_side_angstrom": 10.378, "positions_angstrom": {"Al": [[10.18, 4.39, 4.96], [9.92, 1.18, 5.06], [1.52, 7.12, 9.71], [1.7, 8.48, 3.57], [8.73, 8.05, 8.79], [0.21, 5.84, 1.78], [9.97, 3.17, 2.45], [3.77, 7.43, 7.53], [0.7, 4.09, 9.7], [7.75, 6.85, 1.25], [7.19, 1.99, 6.5], [2.83, 4.83, 5.91], [9.16, 2.25, 8.21], [6.39, 5.03, 5.2], [1.82, 10.36, 5.96], [4.38, 4.23, 3.05], [1.84, 0.54, 1.77], [7.05, 3.52, 1.64], [4.39, 2.69, 5.58], [3.77, 9.89, 8.57], [4.3, 7.17, 4.44], [6.72, 9.19, 0.76], [5.07, 1.25, 2.33], [8.37, 6.67, 5.98], [10.05, 8.79, 1.06], [6.55, 9.68, 8.12], [10.24, 5.29, 7.49], [8.12, 0.61, 2.43], [2.18, 2.27, 3.78], [1.35, 9.54, 8.98], [3.62, 3.09, 8.72], [5.27, 9.88, 5.68]], "B": [[9.94, 8.69, 5.26], [3.85, 5.03, 0.59], [2.95, 6.79, 1.73], [6.29, 6.91, 7.61], [5.09, 5.26, 8.82], [8.48, 5.4, 3.25], [1.89, 1.58, 9.84], [8.83, 0.18, 9.88], [3.49, 0.24, 4.19], [6.15, 8.85, 3.19], [6.79, 3.48, 9.02], [6.58, 6.27, 3.16], [5.09, 0.9, 9.9]], "N": [[2.72, 8.25, 8.84], [1.92, 2.8, 9.37], [1.67, 6.68, 1.13], [8.59, 10.05, 0.85], [0.06, 8.43, 9.64], [7.48, 5.26, 2.12], [4.34, 0.96, 5.13], [5.18, 6.6, 8.42], [7.71, 6.03, 4.26], [5.31, 5.67, 3.77], [9.87, 5.03, 3.26], [6.33, 10.21, 2.44], [3.5, 6.52, 5.97], [5.58, 9.94, 9.71], [4.11, 4.61, 9.64], [6.6, 7.7, 2.4], [2.73, 9.5, 4.65], [2.01, 0.34, 10.32], [3.3, 0.9, 2.88], [3.26, 3.66, 4.41], [5.49, 8.62, 4.43]], "O": [[3.03, 7.33, 3.03], [9.02, 4.96, 6.13], [7.06, 8.05, 7.74], [7.54, 7.73, 10.17], [4.68, 9.12, 7.22], [4.36, 1.38, 8.75], [7.03, 3.55, 10.31], [1.08, 4.77, 6.16], [0.01, 4.25, 0.92], [9.83, 3.81, 8.47], [0.1, 9.87, 5.86], [5.68, 2.96, 2.69], [0.35, 7.89, 4.47], [9.27, 6.78, 7.68], [6.18, 3.24, 5.65], [1.07, 5.63, 8.87], [4.08, 6.36, 1.06], [0.98, 9.4, 2.17], [8.99, 0.35, 3.85], [1.05, 2.08, 2.34], [3.63, 3.51, 6.99], [1.39, 1.52, 5.19], [2.16, 0.1, 7.67], [9.63, 1.24, 9.55], [7.36, 2.45, 8.24], [8.71, 8.33, 5.62], [9.45, 7.2, 1.58], [8.97, 1.8, 6.5], [9.93, 2.82, 4.28], [8.25, 9.89, 8.78], [6.55, 0.37, 6.66], [6.03, 4.34, 8.3], [3.44, 4.18, 1.58], [5.04, 1.63, 0.62], [6.7, 6.14, 6.55], [8.36, 2.39, 2.06]]}}, "density": {"method": "The volume that VASP's r²SCAN+rVV10 gave after the learned potential's quench.", "known_error": "It was 4% from the measured density (root mean square) in 45 oxide glasses and dense films.", "g_per_cm3": 2.78}, "thermal_conductivity": {"method": "Calculated by the harmonic theory of Allen and Feldman, in r²SCAN+rVV10 without spin, by our plane-wave PAW DFT code. That relaxed the cell's atoms again at its volume, to 0.003 eV/Å, and found its force constants by perturbation theory, at 500 eV and Γ. They were interpolated to 4×4×4 wavevectors, with the long-ranged forces of the Born charges. A mode's diffusivity sums its couplings to the others by the heat flux, and we gave that sum's delta function a Gaussian's standard deviation of 1.7 meV, which is four spacings of the lower half of the modes. The modes have Bose–Einstein statistics, and the structure is frozen at every temperature. Anharmonicity, the long free paths of sound waves, any electrons' heat and a film's interfaces are left out.", "known_error": "It usually reads low, and it failed its check on films. For about 55 bulk oxide glasses at room temperature, it gave a median 0.8 of the measured value, and 0.65 to 1.1 for eight in ten. About a quarter of those were measured as diffusivities, which we multiplied by our own heat capacities. For 19 oxide and nitride films the median was 0.8 too, but that range was 0.5 to 1.6, and it predicted the changes between one laboratory's films no better than assuming none. In–Zn and In–Ga–Zn oxides read 0.45 to 0.75, and no oxide of Hf or Zr could be checked. Other temperatures are nearly unchecked, and the cold values can be much lower still, as Si₃N₄'s was at 100 K.", "cautions": ["Some of these results are doubtful; see the notes after them."], "at_300_k_w_per_m_k": 1.23, "along_x_y_and_z_at_300_k_w_per_m_k": [1.08, 1.26, 1.36], "by_temperature_w_per_m_k": {"100 K": 0.494, "150 K": 0.768, "200 K": 0.973, "250 K": 1.12, "300 K": 1.23, "400 K": 1.37, "500 K": 1.46, "600 K": 1.51}, "notes_on_the_results": {"cautions": ["In this cell, halving or doubling the Gaussian changes the value at 100 K by 11%."]}}, "dielectric_response": {"method": "Perturbation theory in r²SCAN+rVV10 by our DFT code, on a shifted 2×2×2 mesh, with the ions' part from the harmonic modes at Γ. One soft mode can dominate that part in a cell.", "known_error": "These weren't themselves checked against measurements. In 356 oxide cells both constants were a median 2% above those of a method in VASP, whose static constant erred by about 25% against measured oxides. That one was 1.6 to 1.8 times too high for five of nine films with much La or Zr, and only 0.4 to 0.6 of the four highest measured constants, those of Nb₂O₅, SrTa₂O₆, LaLuO₃ and a bismuth borate.", "electronic_dielectric_constant": 3.13, "static_dielectric_constant": 7.36, "mean_born_charges_e": {"Al": 2.7, "B": 1.98, "N": -2.15, "O": -1.87}}, "notes_on_the_results": {"caution": ["In this cell, as last relaxed in r²SCAN+rVV10 by our DFT code, boron has only two neighbours within 2 Å at 1 of 13 sites. The learned potential's fast quench often leaves such atoms, which a real glass needn't have. In r²SCAN+rVV10, cells with them typically have a harmonic mode at 1,800 to 2,100 cm⁻¹, which cells without them lack."]}, "run_times": ["r²SCAN+rVV10 relaxation, perturbation theory with a field and Allen–Feldman sums in our DFT code (102 atoms): 327 s on 16 vCPUs (AMD EPYC)."]}